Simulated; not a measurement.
{"formula": "Ba3Ca4Mg", "space_group": "P4/mmm", "property": "plasma frequency and Fermi velocity", "method": {"name": "r²SCAN", "program": "The DFT code and BoltzTraP2 26.3.1", "known_error": "In our tests on 28 metals, its plasma frequencies missed the measured ones by 13% in the median and were mostly too high, most of all in the magnets Fe and FeSn, at 1.7 and 2.6 times the measured."}, "notes": ["BoltzTraP2 interpolated the bands from 544 irreducible k-points. The sums over the Fermi surface are at 300 K, without spin–orbit coupling. The plasma frequency is Drude's, unscreened. All electrons are taken to have one mean free path λ, which isn't calculated. Correlations that make electrons heavier are left out.", "These are the figures of the magnetic order that is given, and can change much with that order."], "caution": "The crystal's structure or ground state is in some doubt; see the notes after the results.", "structure": {"cell": {"a": 4.117, "c": 22.89}, "sites": [["Ba", "1a", 0, 0, 0], ["Ba", "2g", 0, 0, 0.2765], ["Ca", "2h", 0.5, 0.5, 0.1375], ["Ca", "2h", 0.5, 0.5, 0.4178], ["Mg", "1b", 0, 0, 0.5]], "relaxed_in": "r²SCAN", "starting_structure": "a calculated one from the Alexandria database"}, "values": {"plasma_frequency_eV": 2.26, "rms_fermi_velocity_1e5_m_per_s": 3.48, "resistivity_times_mean_free_path_1e-16_ohm_m2": 38.0, "lowest_plasma_frequency_eV": 0.36, "highest_plasma_frequency_eV": 2.75, "resistivity_times_mean_free_path_along_best_axis_1e-16_ohm_m2": 25.7, "resistivity_times_mean_free_path_along_worst_axis_1e-16_ohm_m2": 819}, "ground_state": {"method": "r²SCAN", "program": "dft", "energy_above_hull_meV_per_atom": 34, "magnetic_order": "antiferromagnetic"}, "notes_on_the_results": {"notes": ["The plasma frequency is 2.75 eV in the ab plane and 0.36 along c, with a root mean square of 2.26. On their own k-mesh, these sums have 0.78 states per eV and atom at the Fermi level.", "The resistivity times λ is 25.7 × 10⁻¹⁶ Ω m² in the ab plane and 819 along c, with a harmonic mean of 38.0.", "The remaining notes are on the crystal's structure and ground state.", "Only some starts reach its moments, and DFT often gives such a metal moments that the real one lacks, so this one's may not be real."]}, "run_times": {"this_property": ["r²SCAN single point with band energies, 9 runs (16 atoms, 144 k-points, spin-polarised): from 86 s (bands at 21 k-points) to 3.4 min (bands at 320 k-points) on 16 vCPUs (AMD EPYC), summing to 21 min.", "BoltzTraP2, band interpolation and Boltzmann transport, 5 runs (16 atoms): from 4 s (34 bands, 21 irreducible k-points) to 9 s (36 bands, 544 irreducible k-points) on 4 vCPUs (Intel Xeon), summing to 29 s.", "Together these used 5.6 vCPU-hours."]}}